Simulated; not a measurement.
{"formula": "Ca3U2PuN6", "space_group": "C2/m", "property": "magnetic ground state among collinear orders", "method": {"name": "r²SCAN", "program": "dft", "known_error": "On compounds of Ce, Yb and the actinides in our tests, it told rightly whether a magnet has a net moment or is an antiferromagnet in 29 of 41, and gave moments to 30 of 43 that have no magnetic order."}, "notes": ["The moments are spins alone, and a site's is that within a sphere whose radius is about 0.4 of its atom's shortest bond.", "A label such as N1 counts that element's sites, in the structure's order.", "The values with spin–orbit coupling rest on a further run, with no atom moved and the spins started along c. All the others leave it out. A small change in an actinide's spin doesn't show that the coupling matters little.", "The polarisation is averaged over about 0.1 eV.", "A partly filled 5f shell has several states in r²SCAN, and a calculation can end in one that is up to 0.1 eV per atom above the lowest, with another gap and another ranking of the magnetic orders. In our tests, r²SCAN's volumes for metals with moments on uranium, plutonium or americium ran from 6% too small to 15% too large. In our tests against measurement, r²SCAN bound U₂N₃ too strongly, by 0.12 to 0.15 eV per atom, though it had UN's formation energy right.", "The moments on uranium and plutonium are the spins alone, without the orbital moment, which opposes the spin and is usually as large or larger. The real moments on uranium and plutonium, and their order, may be quite different, and in many such metals they vanish. With five 5f electrons plutonium's real moment is about 1 μB at most, and with six it is zero, so a larger spin here doesn't mean a larger real moment.", "r²SCAN can give a metal moments that are too large, or that the real one lacks, and can choose the wrong order."], "caution": "Some of these results are doubtful; see the notes after them.", "values": {"magnetic_order": "ferromagnetic", "kind_of_order_is_decided_in_this_method": true, "net_moment_μB_per_formula_unit": 8.0, "magnetisation_T": 0.51, "site_moments_μB": {"U": 1.27, "Pu": 4.23, "N1": -0.1, "N2": -0.09, "N3": -0.11}, "spin_polarisation_at_fermi_level_percent": 98, "with_spin_orbit": {"sizes_of_spin_moments_μB": {"U": 1.14, "Pu": 4.02}, "net_spin_moment_μB_per_formula_unit": 7.59}, "without_it_on_the_same_k_points": {"sizes_of_spin_moments_μB": {"U": 1.27, "Pu": 4.23}, "net_spin_moment_μB_per_formula_unit": 8.0}, "list_of_orders": [{"order": "parallel spins", "energy_meV_per_magnetic_atom": 0}, {"order": "spins opposed in none of the Pu–U pairs at 3.50 Å, all of the U–U pairs at 3.55 Å and none at 6.01 Å", "energy_meV_per_magnetic_atom": 5.4}, {"order": "spins opposed in none of the Pu–U pairs at 3.50 Å, none of the U–U pairs at 3.55 Å and all at 6.01 Å", "energy_meV_per_magnetic_atom": 8.2}, {"order": "Pu opposed to U (spins opposed in all of the Pu–U pairs at 3.50 Å, none of the U–U pairs at 3.55 Å and none at 6.01 Å)", "energy_meV_per_magnetic_atom": 40}]}, "structure": {"cell": {"a": 15.158, "b": 3.524, "c": 7.025, "beta": 102.64}, "sites": [["Ca", "2a", 0, 0, 0], ["Ca", "4i", 0.3337, 0, 0.6656], ["U", "4i", 0.3342, 0, 0.1694], ["Pu", "2c", 0, 0, 0.5], ["N", "4i", 0.164, 0, 0.6078], ["N", "4i", 0.1769, 0, 0.0652], ["N", "4i", 0.4864, 0, 0.2512]], "relaxed_in": "r²SCAN", "starting_structure": "a calculated one from the Alexandria database"}, "ground_state": {"method": "r²SCAN", "program": "dft", "energy_above_hull_meV_per_atom": 44}, "notes_on_the_results": {"notes": ["By their coarse meshes of k-points, the list's energies can be several meV off.", "This is the lowest state found from 14 collinear starts. The list's distances and energies, per U or Pu atom, are from rougher runs with fewer k-points, on the structure relaxed from parallel spins. With the two compared states relaxed and with the full k-points, the best other state lies 4.8 meV per U or Pu atom higher. The list leaves out further states, from +8.2 up.", "The minority spin has a gap of 1.98 eV, with the Fermi level within 0.05 eV of its upper edge. DFT can miss strong correlation in the 5f bands of uranium and plutonium, so the real states at the Fermi level may be quite different.", "Spin–orbit coupling takes the ground state's density of states at the Fermi level from 0.36 to 0.49 per eV per atom."]}}